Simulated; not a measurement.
{"formula": "VO(AsO4)", "space_group": "Pnma", "property": "Seebeck coefficient against doping and temperature", "of": {"carriers": "holes"}, "method": {"name": "Boltzmann equation at a constant relaxation time, on HSE06's bands with spin–orbit coupling, as our own script fitted them to its levels and r²SCAN's", "program": "The DFT code and BoltzTraP2 26.3.1", "known_error": "In our only tests with gaps over 1 eV in r²SCAN, on three oxides and TiCoSb, whose gaps reach 2.2 eV, it fell short of all 14 measured coefficients, typically by a third."}, "notes": ["BoltzTraP2 interpolated the bands from 65 k-points that symmetry leaves distinct, and misses further points near the edges by about 2 meV.", "Each mass is that of one parabolic band with as many holes and the same conductivity or Seebeck coefficient.", "The values without an axis are for grains of all orientations side by side.", "While one sign of carrier conducts, the coefficient depends on how the relaxation time changes with energy, and not on its length. The second set of values has scattering in proportion to the density of states, which in doped crystals missed measurements by more, nearly always falling short, and sometimes had the wrong sign.", "Doping only moves the Fermi level in the static crystal's bands, which is crude at 10²¹ per cm³. Phonon drag and polarons are left out, and whether the crystal can be so doped or so heated isn't calculated.", "The remaining notes are on the crystal's structure and ground state.", "In our tests on thirteen oxides of pentavalent V, the gap in r²SCAN was from 13% narrower than the measured one to 30% wider, and more often wider."], "caution": "Some of these results are doubtful; see the notes after them.", "values": {"net_doping_per_cm3": [1e+18, 1e+19, 1e+20, 1e+21], "seebeck_coefficient_microvolt_per_K": {"300 K": [719, 520, 322, 128], "600 K": [781, 582, 384, 188], "900 K": [812, 613, 415, 216]}, "seebeck_coefficient_with_scattering_by_density_of_states_microvolt_per_K": {"300 K": [702, 503, 305, 112], "600 K": [778, 580, 382, 192], "900 K": [817, 619, 421, 225]}, "seebeck_coefficient_by_axis_microvolt_per_K": {"a": {"300 K": [707, 509, 309, 98], "600 K": [734, 536, 336, 128], "900 K": [757, 558, 359, 156]}, "b": {"300 K": [721, 523, 324, 134], "600 K": [790, 591, 393, 198], "900 K": [820, 621, 423, 224]}, "c": {"300 K": [723, 525, 328, 136], "600 K": [774, 576, 377, 176], "900 K": [803, 605, 406, 207]}}, "conductivity_over_relaxation_time_1e18_per_ohm_m_s": {"300 K": [0.0076, 0.076, 0.76, 7.2], "600 K": [0.0068, 0.068, 0.68, 6.5], "900 K": [0.0062, 0.062, 0.62, 6.0]}, "conductivity_over_relaxation_time_by_axis_1e18_per_ohm_m_s": {"a": {"300 K": [0.0039, 0.039, 0.39, 3.5], "600 K": [0.0028, 0.028, 0.27, 2.3], "900 K": [0.002, 0.02, 0.2, 1.7]}, "b": {"300 K": [0.017, 0.17, 1.7, 16], "600 K": [0.016, 0.16, 1.6, 15], "900 K": [0.015, 0.15, 1.5, 15]}, "c": {"300 K": [0.0021, 0.021, 0.21, 2.1], "600 K": [0.0019, 0.019, 0.19, 1.8], "900 K": [0.0017, 0.017, 0.17, 1.6]}}, "fermi_level_below_the_valence_band_top_eV": {"300 K": [-0.16, -0.1, -0.04, 0.04], "600 K": [-0.37, -0.25, -0.13, 0.01], "900 K": [-0.59, -0.41, -0.23, -0.03]}, "conductivity_mass_in_electron_masses": {"300 K": [3.7, 3.7, 3.7, 3.9], "600 K": [4.1, 4.1, 4.2, 4.3], "900 K": [4.5, 4.5, 4.5, 4.7]}, "seebeck_mass_in_electron_masses": {"300 K": [5.7, 5.7, 5.6, 4.9], "600 K": [4.6, 4.6, 4.6, 4.3], "900 K": [3.9, 3.9, 3.9, 3.7]}, "highest_power_factor_over_relaxation_time_1e10_W_per_m_K2_s": {"300 K": 13, "600 K": 23, "900 K": 28}, "doping_at_that_power_factor_per_cm3": {"300 K": 6e+20, "600 K": 1e+21, "900 K": 1e+21}, "seebeck_coefficient_at_that_power_factor_microvolt_per_K": {"300 K": 172, "600 K": 188, "900 K": 216}, "gap_of_these_bands_eV": 3.58}, "structure": {"cell": {"a": 7.812, "b": 6.337, "c": 7.328}, "sites": [["V", "4c", 0.1714, 0.25, 0.2364], ["As", "4c", 0.3805, 0.25, 0.6184], ["O", "4c", 0.0632, 0.25, 0.0027], ["O", "4c", 0.2016, 0.25, 0.4871], ["O", "4c", 0.3627, 0.25, 0.1696], ["O", "8d", 0.1207, 0.5401, 0.2572]], "relaxed_in": "r²SCAN", "starting_structure": "a calculated one from the Materials Cloud three-dimensional crystals database, as copied in the data set Massive Atomic Diversity"}, "ground_state": {"method": "r²SCAN", "program": "dft", "energy_above_hull_meV_per_atom": 0, "magnetic_order": "none"}, "notes_on_the_results": {"notes": ["The bands are r²SCAN's, corrected by a fit to HSE06's own levels at 38 k-points. Near the edges the fit misses a point that is left out of it by about 2 meV, on average.", "The bands have a gap of 3.58 eV, against a gap of 2.26 eV in r²SCAN with spin–orbit coupling.", "Within 0.3 eV of their top, the valence bands have maxima at Γ (one valley), at the zone-boundary point k = (0, 0, 0.5) (one valley, 0.01 eV lower) and at the zone-boundary point k = (0.5, 0, 0) (one valley, 0.07 eV lower). Here k is in the reciprocal axes of the conventional cell. Valleys with a barrier of under 15 meV between them count as one.", "The highest power factor is sought among the dopings of 10¹⁷ to 10²¹ per cm³ that give the coefficient the carriers' own sign, and leave the Fermi level within 0.5 eV of the gap. At 600 and 900 K it is still rising at one of those limits."]}, "run_times": {"this_property": ["r²SCAN+SOC single point with band energies, 4 runs (28 atoms, 36 k-points): from 15 s (bands at 1 k-point) to 61 s (bands at 62 k-points) on 16 vCPUs (AMD EPYC), summing to 2.3 min.", "Gaussian-process model of a hybrid's correction to the bands, 3 runs: 1 to 2 s each on 4 vCPUs (AMD EPYC), summing to 5 s.", "HSE06+SOC single point with band energies, 5 runs (28 atoms, 3×3×3 k-mesh, bands at 6 k-points, light settings): 3.3 to 3.9 min each on 16 vCPUs (AMD EPYC), summing to 18 min.", "BoltzTraP2, band interpolation and Boltzmann transport (28 atoms, 24 bands, 65 irreducible k-points): 5 s on 4 vCPUs (AMD EPYC).", "BoltzTraP2, band interpolation and search for valleys (28 atoms, 24 bands, 65 irreducible k-points): 2 s on 4 vCPUs (AMD EPYC).", "Together these used 5.4 vCPU-hours."]}}